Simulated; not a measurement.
{"formula": "LiEu4(CN2)3I3", "space_group": "P6_3/mmc", "property": "magnetic ordering temperature, exchange couplings and magnons", "method": {"name": "r²SCAN+U (U = 5.4 eV on Eu) linear response, with a classical Monte Carlo", "program": "The DFT code and UppASD 6.0.2", "known_error": "It gave 0.5 to 2.9 times the measured one, and came within a quarter for none."}, "notes": ["The spins are turned slightly, with all the electrons free to relax, and the energy is mapped on E = −Σ J e·e over pairs of unit vectors, so a positive J favours parallel spins.", "The Curie–Weiss temperature is much rougher than an ordering temperature, and can have the wrong sign where couplings compete.", "A coupling's neighbours are the number of such pairs that an atom of its first site has, on average.", "With the same couplings, quantum spins S would have mean-field and Curie–Weiss temperatures (S + 1)/S times as large as these classical ones.", "The model leaves out the spins' dipolar energy, which matters where they order at a few kelvin.", "With a U the couplings and magnons may still be too strong. Classical spins order too low, which can hide that in the temperature.", "An element's sites are numbered as they come in the structure.", "The values leave out spin–orbit coupling.", "The remaining notes are on the crystal's structure and ground state.", "r²SCAN can make the volume of a compound of divalent Eu 5% too small.", "r²SCAN puts europium's filled 4f states too high, so the real gap may be much wider than r²SCAN's.", "The ground state's band edges weren't searched for again with spin–orbit coupling, so its gap with that may be too wide. The ground state's two gaps alone don't show whether spin–orbit coupling has inverted the bands.", "With spin–orbit coupling a gap in r²SCAN is usually too narrow, unless the bands are inverted, so it needn't be nearer the real one than the gap without.", "r²SCAN can choose the wrong magnetic order, or give one to a crystal that really has none."], "caution": "Some of these results are doubtful; see the notes after them.", "structure": {"cell": {"a": 10.698, "c": 6.769}, "sites": [["Li", "2a", 0, 0, 0], ["Eu", "2c", "1/3", "2/3", 0.25], ["Eu", "6h", 0.7868, 0.5736, 0.25], ["C", "6g", 0.5, 0, 0], ["N", "12k", 0.4342, 0.8684, 0.5241], ["I", "6h", 0.1309, 0.2618, 0.25]], "relaxed_in": "r²SCAN", "starting_structure": "a measured one from the Crystallography Open Database"}, "values": {"curie_temperature_K": null, "mean_field_temperature_K": 10, "curie_weiss_temperature_K": 10, "model_keeps_the_order": true, "magnon_bandwidth_meV": 1.2, "mean_spins_with_what_they_induce_μB": {"Eu1": 7.0, "Eu2": 7.0}, "chief_couplings": [{"pair": "Eu2–Eu2", "distance_Å": 3.86, "neighbours": 2, "J_meV": 0.95}, {"pair": "Eu2–Eu2", "distance_Å": 5.2, "neighbours": 4, "J_meV": 0.08}, {"pair": "Eu2–Eu2", "distance_Å": 6.48, "neighbours": 4, "J_meV": 0.04}, {"pair": "Eu2–Eu2", "distance_Å": 6.84, "neighbours": 2, "J_meV": -0.18}, {"pair": "Eu1–Eu2", "distance_Å": 4.05, "neighbours": 6, "J_meV": 0.23}, {"pair": "Eu1–Eu2", "distance_Å": 5.42, "neighbours": 6, "J_meV": 0.1}]}, "ground_state": {"method": "r²SCAN", "program": "dft", "energy_above_hull_meV_per_atom": 0, "magnetic_order": "ferromagnetic"}, "notes_on_the_results": {"notes": ["Europium's couplings are weak, so they can be sensitive to the PAW data, to the U, and to the orbitals on which that acts, which here are orthogonalised pseudo-atomic ones.", "In this calculation it is an insulator.", "All of one atom's couplings add up to: Eu1 +2.08, Eu2 +2.78 meV. The model fades them out between 7 and 14 Å, and each sum is of the faded ones, though the chief couplings are given whole.", "This order isn't quite stable in the model, but cooling it in UppASD finds nothing that is lower by a thousandth of its energy.", "In a classical Monte Carlo (UppASD) it orders at 3.9 K, against 10 K in mean field. In two directions or three the order has next to no stiffness against a slow twist, since its couplings are weak there, or cancel. The Monte Carlo's figure then rests on what little holds the order together, and on the shape of the sample that was simulated, so it isn't given as a value. Whether and where the real crystal orders would also depend on quantum fluctuations and on the anisotropy, which is left out.", "The magnons are from linear spin-wave theory without anisotropy, and some spins twist almost freely, at least in one direction, so no stiffness is given for the long waves.", "The response is on a k-mesh of 45 points, with a smearing of 0.05 eV."]}, "run_times": {"this_property": ["r²SCAN+U single point (34 atoms, 36 k-points, spin-polarised, light settings): 22 s on 16 vCPUs (AMD EPYC).", "r²SCAN+U single point with exchange couplings (34 atoms, 45 k-points, spin-polarised): 10 min on 16 vCPUs (Intel Xeon).", "UppASD, classical Heisenberg Monte Carlo temperature scan with the model's ground state and spin waves (8 spins and 544 couplings per cell, supercells of some thousands of spins): 2.3 min on 2 vCPUs (AMD EPYC).", "Together these used 2.9 vCPU-hours."]}}